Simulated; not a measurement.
{"formula": "Ca2IrSi", "space_group": "R3m", "property": "electron–phonon coupling and superconductivity", "method": {"name": "An attempt at harmonic phonons and their coupling to the electrons by linear response in r²SCAN, without spin–orbit coupling, and then at the isotropic Eliashberg equations, with an assumed μ* of 0.13, the conventional value (arXiv:cond-mat/9604124), which we take at the phonons' root mean square energy", "program": "dft", "known_error": "In our tests, several metals that have been made had an imaginary phonon in PBEsol, and of the 48 that didn't, three had one in r²SCAN."}, "notes": ["Spin–orbit coupling is left out, which may matter with Ir.", "The second relaxation and the linear response have no dispersion forces."], "caution": "Some of these results are doubtful; see the notes after them.", "structure": {"cell": {"a": 4.072, "c": 22.945}, "sites": [["Ca", "3a", 0, 0, 0], ["Ca", "3a", 0, 0, 0.1734], ["Ir", "3a", 0, 0, 0.4198], ["Si", "3a", 0, 0, 0.7534]], "relaxed_in": "r²SCAN+rVV10", "starting_structure": "a calculated one from the Alexandria database"}, "values": {"electron_phonon_coupling_lambda": null, "superconducting_temperature_K": null}, "ground_state": {"method": "r²SCAN+rVV10", "program": "dft", "energy_above_hull_meV_per_atom": 61, "magnetic_order": "none"}, "notes_on_the_results": {"notes": ["No value is given. In r²SCAN it has an imaginary harmonic phonon, of 2.1i meV at q = (0.3, 0.3, 0) in the reciprocal axes of the cell that is given. The crystal may distort, or be held by its atoms' own motion, or the functional may be wrong. A mode this small can also come from too few k-points. In that phonon, Si has 56% of the atoms' mean square displacement and Ir 43%. That displacement is 99% in the plane of a and b. Of the mean square motion between Si and its nearest neighbours (Ir), nearly all is across the bonds. The interpolated phonons have a larger imaginary one, of 4.8i meV, which may be a real instability or the interpolation's fault. There were 6 runs, in which the phonons' mesh, the k-points and the Fermi surface's mesh stood for supercells of the following widths. At 12, 37 and 97 Å, some phonons came out imaginary between the calculated wavevectors, and λ was 0.82. At 14, 42 and 113 Å, some phonons came out imaginary between the calculated wavevectors, and λ was 0.67. At 16, 33 and 114 Å, some phonons came out imaginary between the calculated wavevectors. At 18, 36 and 109 Å, the same happened. At 20, 41 and 122 Å, the same happened. At 23, 46 and 139 Å, a calculated phonon was imaginary, at 2.1i meV. The last run that gave numbers is the one at 14, 42 and 113 Å.", "The run's numbers follow all the same. They may be far off.", "The DFT code relaxed the crystal again in r²SCAN, where its volume is 1.5% larger. Linear response gave its harmonic phonons and their coupling to the electrons, on a mesh that stands for a supercell 14 Å wide. The electrons' smearing of 0.4 eV, with which the phonons were calculated, can hide a weak charge-density wave. For the sums over the Fermi surface, the phonons and their coupling were interpolated onto a much denser mesh.", "Coupling: λ = 0.67, with 0.71 states per eV per atom at r²SCAN's Fermi level. The phonons that couple have a logarithmic mean of 9.4 meV and a root mean square of 16.9 meV, so λ⟨ω²⟩ = 192 meV². That product goes inversely as the mass of the atoms that move, so it weighs light atoms most, and compares the strength of scattering only between crystals of like masses. The highest phonon is 48.0 meV.", "Phonons under 7.3 meV give half of λ. By wavevector, the 32% of the zone that couples most strongly gives half. The three lowest of the 12 branches give 70%. By the atoms that move, Ca gives 0.16, Ir gives 0.38 and Si gives 0.13.", "Transition: the isotropic Eliashberg equations give 2.2 K with an assumed repulsion of μ* = 0.13 at the phonons' root mean square energy, 3.0 K with 0.10 and 1.5 K with 0.16. McMillan's formula gives 2.6 K, and Allen and Dynes's 2.7 K.", "The anisotropic equations, which let the gap vary over the Fermi surface as it can in a clean crystal, and follow the density of states away from the Fermi level, give 4.5 K. At a quarter of that temperature, the middle 90% of the states at the Fermi level have gaps of 0.16 to 0.91 meV, a spread of 162% of their mean.", "The coupling makes the electrons 1 + λ = 1.67 times as heavy, and with that their heat capacity over the temperature is γ = 11.25 mJ/(mol K²) per formula unit. The bands alone give a plasma energy of E = 4.5 eV and a Fermi speed of v = 0.55 × 10⁶ m/s, in the mean over directions. Without defects, the London penetration depth is then ħc√(1 + λ)/E = 56 nm. Mitrović's fit gives a superconducting gap of Δ = 0.332 meV for the isotropic transition, and so a coherence length of ħv/(πΔ(1 + λ)) = 209 nm.", "With an eighth of the points on the mesh for the Fermi surface, λ comes out within 1%, and the transition within 0.1 K. The full mesh's density of states is within 3% of the converged one. These numbers are from the run at 14, 42 and 113 Å. The usual correction of the interpolated phonons, from a finer mesh of k-points, couldn't be had, so they are interpolated plainly, which can put λ a fifth or more off."]}, "run_times": {"this_property": ["r²SCAN single point (4 atoms, 100 k-points): 11 s on 4 vCPUs (Intel Xeon).", "r²SCAN relaxation (4 atoms, 392 k-points, 5 steps): 10 s on 4 vCPUs (Intel Xeon).", "r²SCAN relaxation (4 atoms, 2,048 k-points, 5 steps): 28 s on 16 vCPUs (Intel Xeon).", "r²SCAN DFPT electron–phonon coupling with its ground state, Boltzmann resistivity and Eliashberg equations (4 atoms, 432 k-points, 16-point q-mesh, 8,192-point fine k- and q-mesh): 12 min on 16 vCPUs (Intel Xeon).", "r²SCAN DFPT electron–phonon coupling with its ground state, Boltzmann resistivity and Eliashberg equations (4 atoms, 675 k-points, 25-point q-mesh, 12,800-point fine k- and q-mesh): 19 min on 60 vCPUs (Intel Xeon).", "r²SCAN DFPT electron–phonon coupling with its ground state, Boltzmann resistivity and Eliashberg equations, completed despite an imaginary phonon, 4 runs (4 atoms): from 3.4 min (256 k-points, 32-point q-mesh, 10,976-point fine k- and q-mesh) to 65 min (800 k-points, 100-point q-mesh, 21,600-point fine k- and q-mesh) on 60 vCPUs (Intel Xeon), summing to 1.7 h.", "Together these used 126 vCPU-hours."]}}